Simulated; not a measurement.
{"formula": "C12H9ClN2O4S", "space_group": "Cc", "property": "band gap", "method": {"name": "HSE06, without phonons or spin–orbit coupling, but for the values that name the coupling", "program": "dft", "known_error": ""}, "notes": ["Coordinates of k are in the reciprocal axes of the conventional cell."], "values": {"band_gap_eV": 3.06, "gap_type": "indirect", "valence_top_at": "Γ", "conduction_bottom_at": "zone-boundary point k = (0.5, 0.5, −0.5)", "least_direct_gap_eV": 3.1, "least_direct_gap_at": "zone-boundary point k = (0.5, 0.5, 0)", "band_gap_with_spin_orbit_eV": 3.06}, "structure": {"cell": {"a": 4.984, "b": 12.88, "c": 19.222, "beta": 96.99}, "sites": [["C", "4a", 0, 0.0237, 0], ["C", "4a", 0.0129, 0.0391, 0.7583], ["C", "4a", 0.0449, 0.116, 0.966], ["C", "4a", 0.0923, 0.0437, 0.2198], ["C", "4a", 0.1324, 0.1359, 0.7515], ["C", "4a", 0.15, 0.0637, 0.4872], ["C", "4a", 0.2366, 0.1198, 0.9192], ["C", "4a", 0.2898, 0.0277, 0.176], ["C", "4a", 0.326, 0.1516, 0.7062], ["C", "4a", 0.3492, 0.0599, 0.4425], ["C", "4a", 0.3902, 0.0323, 0.908], ["C", "4a", 0.4071, 0.0685, 0.6679], ["H", "4a", 0.0409, 0.4639, 0.372], ["H", "4a", 0.0056, 0.1194, 0.2251], ["H", "4a", 0.0575, 0.4214, 0.1324], ["H", "4a", 0.3489, 0.4802, 0.5358], ["H", "4a", 0.3617, 0.4722, 0.2935], ["H", "4a", 0.414, 0.2272, 0.7004], ["H", "4a", 0.4646, 0.2282, 0.8724], ["H", "4a", 0.4693, 0.1279, 0.4344], ["H", "4a", 0.4307, 0.3152, 0.4759], ["O", "4a", 0.078, 0.3939, 0.6065], ["O", "4a", 0.1444, 0.334, 0.7833], ["O", "4a", 0.2582, 0.1992, 0.1411], ["O", "4a", 0.2927, 0.2788, 0.3266], ["N", "4a", 0.2705, 0.2141, 0.8819], ["N", "4a", 0.3811, 0.1173, 0.1384], ["S", "4a", 0.0639, 0.2359, 0.8096], ["Cl", "4a", 0.0848, 0.1793, 0.5282]], "relaxed_in": "r²SCAN+rVV10", "starting_structure": "a measured one from the Crystallography Open Database"}, "ground_state": {"method": "r²SCAN+rVV10", "program": "dft", "energy_above_hull_meV_per_atom": 394, "band_gap_eV": 2.24, "magnetic_order": "none"}, "notes_on_the_results": {"notes": ["Spin–orbit coupling doesn't change the gap in r²SCAN on this structure, and so is taken not to change HSE06's.", "The remaining notes are on the crystal's structure and ground state.", "Its volume ends 7% smaller than in the measured structure from which it began. The calculation leaves out thermal and zero-point expansion."]}, "run_times": {"this_property": ["HSE06 single point with band energies (58 atoms, 20 k-points, bands at 5 k-points): 70 s on 32 vCPUs (Intel Xeon).", "r²SCAN single point, 2 runs (58 atoms): 9 s (24 k-points) and 19 s (75 k-points) on 16 vCPUs (AMD EPYC).", "r²SCAN single point with band energies, 3 runs (58 atoms, 24 k-points): from 22 s (bands at 64 k-points) to 45 s (bands at 56 k-points) on 16 vCPUs, summing to 1.7 min.", "r²SCAN+SOC single point with band energies (58 atoms, 24 k-points, with a search for the band edges over many further k-points): 3.7 min on 16 vCPUs (Intel Xeon).", "Together these used 2.2 vCPU-hours.", "Of these, the runs added for a study of the band edges with spin–orbit coupling (methods run: r²SCAN, r²SCAN+SOC) used 94 vCPU-minutes.", "A calculation may also rest on runs that weren't added for it."]}}